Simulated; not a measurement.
{"formula": "Sc5Co4Au", "space_group": "P4/mmm", "property": "electric field gradients and quadrupole couplings", "method": {"name": "r²SCAN", "program": "dft", "known_error": "These runs use the DFT code's usual PAW data, as the ground state did."}, "notes": ["The gradients are for atoms at rest. Vzz is the tensor's principal value of largest size. A coupling is the size of eQVzz/h, for the isotope's tabulated quadrupole moment Q (Stone, IAEA, INDC(NDS)-0833, 2021). A site's number counts its element's sites in the structure's order.", "Spin–orbit coupling is left out, which can move the gradients at and beside Au. In our tests it moved some heavy elements' by next to nothing, and Bi's in Bi₂Se₃ by over half.", "The gradients are those of the magnetic state, whose order, uneven filling of the orbitals or slight distortion can give a site a gradient or an asymmetry that the structure's symmetry forbids. Where it makes a site's atoms differ, the largest is given. An NQR line leaves out the hyperfine field of that order, which would split it.", "The remaining notes are on the crystal's structure and ground state.", "r²SCAN puts the magnetic metals Cr, Fe and Co too low in energy beside many of their compounds, so one that has been made can seem unstable, most of all where that element is among its competing phases.", "r²SCAN can give a metal moments that are too large, or that the real one lacks, and can choose the wrong order."], "caution": "Some of these results are doubtful; see the notes after them.", "values": {"sites": {"Sc1": {"Vzz_1e21_V_per_m2": 0.04}, "Sc2": {"Vzz_1e21_V_per_m2": -0.14, "asymmetry": 0.0, "isotope": "45Sc", "quadrupole_coupling_size_MHz": 0.768, "highest_NQR_line_MHz": 0.164}, "Sc3": {"Vzz_1e21_V_per_m2": 0.52, "asymmetry": 0.0, "isotope": "45Sc", "quadrupole_coupling_size_MHz": 2.79, "highest_NQR_line_MHz": 0.598}, "Co1": {"Vzz_1e21_V_per_m2": null}, "Co2": {"Vzz_1e21_V_per_m2": 0.74, "asymmetry": 0.0, "isotope": "59Co", "quadrupole_coupling_size_MHz": 7.53, "highest_NQR_line_MHz": 1.61}, "Au": {"Vzz_1e21_V_per_m2": -23.0, "asymmetry": 0.0, "Vzz_axis": "along c", "isotope": "197Au", "quadrupole_coupling_size_MHz": 305, "highest_NQR_line_MHz": 152}}}, "structure": {"cell": {"a": 3.169, "c": 16.251}, "sites": [["Sc", "1a", 0, 0, 0], ["Sc", "2g", 0, 0, 0.1918], ["Sc", "2g", 0, 0, 0.3841], ["Co", "2h", 0.5, 0.5, 0.0968], ["Co", "2h", 0.5, 0.5, 0.2923], ["Au", "1d", 0.5, 0.5, 0.5]], "relaxed_in": "r²SCAN", "starting_structure": "a calculated one from the Open Quantum Materials Database"}, "ground_state": {"method": "r²SCAN", "program": "dft", "energy_above_hull_meV_per_atom": 4, "magnetic_order": "antiferromagnetic", "kind_of_order_is_decided_in_this_method": false}, "notes_on_the_results": {"notes": ["In 10²¹ V/m², Vzz comes out as −0.07 (asymmetry 0.00) at Co1. That isn't given as a value, since it changes much with the k-points.", "By Löwdin's projections in the DFT code, Au's d orbitals hold 9.62 electrons, and dxy + dx²−y² − (dxz + dyz)/2 − dz² is +0.03, with z along the axis of Vzz. These counts move charge from anions to cations, so they compare only between sites with like neighbours, and to about 0.03 electron. A positive imbalance makes Vzz more positive, but uneven p orbitals, which aren't counted, often outweigh it.", "The gradient at Au is less sure than the known error says. Those of linear gold(I) were 11 to 38% too small, and those of square-planar gold(III) up to 1.9 mm/s off, most of all where the measured one is near zero.", "At Sc1, Sc2, Sc3 and Co2, a coarser mesh of k-points may change the gradient by up to a quarter, or by 0.04 × 10²¹ V/m² where it is small.", "At Sc1 the asymmetry comes out as 0.00, and 45Sc's coupling and highest NQR line as 0.195 and 0.042 MHz. Only Vzz is given as a value, and it shows only that the gradient is near zero, since in a metal so small a one may be mostly the k-mesh's noise.", "The remaining notes are on the crystal's structure and ground state.", "The magnetic order is undecided, since the lowest states are too close to rank with confidence.", "A further run with spin–orbit coupling ended with markedly other moments than the ground state's, which may or may not be the coupling's doing."]}, "run_times": {"this_property": ["r²SCAN single point with electric field gradients (20 atoms, 578 k-points, spin-polarised): 2.1 min on 16 vCPUs (Intel Xeon).", "r²SCAN single point with electric field gradients on a coarser k-mesh as a check (20 atoms, 256 k-points, spin-polarised): 2.0 min on 4 vCPUs (Intel Xeon).", "r²SCAN single point (20 atoms, 256 k-points, spin-polarised): 54 s on 16 vCPUs (AMD EPYC).", "Together these used 57 vCPU-minutes."]}}